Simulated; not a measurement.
{"formula": "(H3O)Ga(H5O2)F5·2H2O", "space_group": "Pc", "property": "electric field gradients and quadrupole couplings", "method": {"name": "r²SCAN+rVV10", "program": "dft", "known_error": "In our tests on 74 crystals, 83 quadrupole couplings of various elements lay typically 10% from the measured ones, and within 25% four times in five, though small ones can be far off."}, "notes": ["The gradients are for atoms at rest. Vzz is the tensor's principal value of largest size. A coupling is the size of eQVzz/h, for the isotope's tabulated quadrupole moment Q (Stone, IAEA, INDC(NDS)-0833, 2021). A site's number counts its element's sites in the structure's order.", "Our tests had no ²H. Where water or a CH₃, NH₃ or NH₄ group turns, a measured coupling is an average, and can be far smaller.", "The remaining notes are on the crystal's structure and ground state.", "The gap in r²SCAN+rVV10 is typically 20 to 30% too narrow, by our tests."], "caution": "Some of these results are doubtful; see the notes after them.", "structure": {"cell": {"a": 7.812, "b": 3.818, "c": 13.468, "beta": 108.34}, "sites": [["Ga", "2a", -0.0009, 0.0123, -0.0009], ["O", "2a", 0.1474, 0.3904, 0.7833], ["O", "2a", 0.4631, 0.3197, 0.167], ["O", "2a", 0.4977, 0.3601, 0.504], ["O", "2a", 0.5264, 0.314, 0.8242], ["O", "2a", 0.8444, 0.3942, 0.2145], ["H", "2a", 0.1669, 0.2294, 0.7304], ["H", "2a", 0.166, 0.2516, 0.8482], ["H", "2a", 0.3406, 0.2122, 0.1508], ["H", "2a", 0.3926, 0.204, 0.4806], ["H", "2a", 0.4759, 0.451, 0.1043], ["H", "2a", 0.4921, 0.4812, 0.2369], ["H", "2a", 0.5146, 0.4329, 0.8864], ["H", "2a", 0.6059, 0.2122, 0.5228], ["H", "2a", 0.6481, 0.2122, 0.8435], ["H", "2a", 0.8295, 0.2518, 0.1507], ["H", "2a", 0.8305, 0.2322, 0.269], ["H", "2a", 0.9958, 0.5051, 0.2488], ["F", "2a", 0.0015, 0.4849, 0.5007], ["F", "2a", 0.163, 0.0213, 0.1359], ["F", "2a", 0.1989, 0.0236, 0.9494], ["F", "2a", 0.8024, 0.018, 0.0507], ["F", "2a", 0.8407, 0.02, 0.8626]], "relaxed_in": "r²SCAN+rVV10", "starting_structure": "a guess, made by putting other elements into another crystal's structure, and relaxing or resizing it with learned potentials"}, "values": {"sites": {"Ga": {"Vzz_1e21_V_per_m2": 3.99, "asymmetry": 0.18, "Vzz_axis": "along b (towards a neighbouring F)", "isotope": "69Ga", "quadrupole_coupling_size_MHz": 16.5, "highest_NQR_line_MHz": 8.29}, "O1": {"Vzz_1e21_V_per_m2": -11.8, "asymmetry": 0.6, "isotope": "17O", "quadrupole_coupling_size_MHz": 7.28, "highest_NQR_line_MHz": 2.06}, "O2": {"Vzz_1e21_V_per_m2": -12.6, "asymmetry": 0.27, "isotope": "17O", "quadrupole_coupling_size_MHz": 7.81, "highest_NQR_line_MHz": 2.31}, "O3": {"Vzz_1e21_V_per_m2": -11.3, "asymmetry": 0.97, "isotope": "17O", "quadrupole_coupling_size_MHz": 6.98, "highest_NQR_line_MHz": 1.86}, "O4": {"Vzz_1e21_V_per_m2": -12.6, "asymmetry": 0.72, "isotope": "17O", "quadrupole_coupling_size_MHz": 7.81, "highest_NQR_line_MHz": 2.16}, "O5": {"Vzz_1e21_V_per_m2": -11.4, "asymmetry": 0.64, "isotope": "17O", "quadrupole_coupling_size_MHz": 7.08, "highest_NQR_line_MHz": 1.99}, "H1": {"Vzz_1e21_V_per_m2": 3.08, "asymmetry": 0.12, "isotope": "2H", "quadrupole_coupling_size_MHz": 0.213, "highest_NQR_line_MHz": 0.166}, "H2": {"Vzz_1e21_V_per_m2": 2.89, "asymmetry": 0.12, "isotope": "2H", "quadrupole_coupling_size_MHz": 0.2, "highest_NQR_line_MHz": 0.156}, "H3": {"Vzz_1e21_V_per_m2": 2.67, "asymmetry": 0.15, "isotope": "2H", "quadrupole_coupling_size_MHz": 0.184, "highest_NQR_line_MHz": 0.145}, "H4": {"Vzz_1e21_V_per_m2": 3.34, "asymmetry": 0.1, "isotope": "2H", "quadrupole_coupling_size_MHz": 0.231, "highest_NQR_line_MHz": 0.179}, "H5": {"Vzz_1e21_V_per_m2": 2.23, "asymmetry": 0.16, "isotope": "2H", "quadrupole_coupling_size_MHz": 0.154, "highest_NQR_line_MHz": 0.122}, "H6": {"Vzz_1e21_V_per_m2": 0.87, "asymmetry": 0.46, "isotope": "2H", "quadrupole_coupling_size_MHz": 0.06, "highest_NQR_line_MHz": 0.052}, "H7": {"Vzz_1e21_V_per_m2": 3.35, "asymmetry": 0.11, "isotope": "2H", "quadrupole_coupling_size_MHz": 0.232, "highest_NQR_line_MHz": 0.18}, "H8": {"Vzz_1e21_V_per_m2": 3.38, "asymmetry": 0.09, "isotope": "2H", "quadrupole_coupling_size_MHz": 0.234, "highest_NQR_line_MHz": 0.181}, "H9": {"Vzz_1e21_V_per_m2": 3.26, "asymmetry": 0.13, "isotope": "2H", "quadrupole_coupling_size_MHz": 0.225, "highest_NQR_line_MHz": 0.176}, "H10": {"Vzz_1e21_V_per_m2": 2.91, "asymmetry": 0.11, "isotope": "2H", "quadrupole_coupling_size_MHz": 0.201, "highest_NQR_line_MHz": 0.156}, "H11": {"Vzz_1e21_V_per_m2": 2.99, "asymmetry": 0.11, "isotope": "2H", "quadrupole_coupling_size_MHz": 0.206, "highest_NQR_line_MHz": 0.161}, "H12": {"Vzz_1e21_V_per_m2": 0.36, "asymmetry": 0.98, "isotope": "2H", "quadrupole_coupling_size_MHz": 0.025, "highest_NQR_line_MHz": 0.025}, "F1": {"Vzz_1e21_V_per_m2": 14.5, "asymmetry": 0.03}, "F2": {"Vzz_1e21_V_per_m2": 8.25, "asymmetry": 0.74}, "F3": {"Vzz_1e21_V_per_m2": 8.69, "asymmetry": 0.6}, "F4": {"Vzz_1e21_V_per_m2": 8.96, "asymmetry": 0.57}, "F5": {"Vzz_1e21_V_per_m2": 8.99, "asymmetry": 0.53}}}, "ground_state": {"method": "r²SCAN+rVV10", "program": "dft", "energy_above_hull_meV_per_atom": 2, "magnetic_order": "none"}, "notes_on_the_results": {"notes": ["By Löwdin's projections, Ga's p orbital along the axis of Vzz holds 0.36 electrons, and the two across it 0.36 each on average. These counts move charge from anions to cations, so they compare only between sites with like neighbours, and to about 0.03 electron. In our tests an imbalance of under 0.2 electron followed the gradient poorly.", "Where the asymmetry is near 1, Vzz's sign and axis say little."]}, "run_times": {"this_property": ["r²SCAN+rVV10 single point with electric field gradients (46 atoms, 120 k-points): 21 s on 16 vCPUs (Intel Xeon).", "r²SCAN+rVV10 single point (46 atoms, 120 k-points): 34 s on 16 vCPUs (AMD EPYC).", "Together these used 15 vCPU-minutes."]}}